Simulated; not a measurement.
{"formula": "SrRhAuGa2", "space_group": "P4/nmm", "property": "Bader charges", "method": {"name": "r²SCAN, with Bader's analysis of the density", "program": "our DFT code", "known_error": "In our tests on over 100 crystals, our DFT code's and VASP's mean charges of an element differed by 0.01 e in the median, and by about 0.3 e at most, in perchlorates, where our DFT code's match a calculation with all the electrons."}, "notes": ["Sites are numbered by element in the order of the structure's list, and are given only where an element's atoms differ by 0.05 e or more.", "A Bader charge is not an oxidation state: in a salt it's usually smaller, and in an alloy it also counts how the atoms share the space.", "Our own script averages the atoms' charges, and gives any maximum of the density on a bond between two like atoms of a non-metal or metalloid to those atoms.", "Electrons between the atoms, as in an electride, count as an atom's unless the density has a maximum there.", "The values leave out spin–orbit coupling."], "structure": {"origin_choice": 2, "cell": {"a": 4.376, "c": 10.542}, "sites": [["Sr", "2c", 0.25, 0.25, 0.2346], ["Rh", "2a", 0.75, 0.25, 0], ["Au", "2c", 0.25, 0.25, 0.6395], ["Ga", "2b", 0.75, 0.25, 0.5], ["Ga", "2c", 0.25, 0.25, 0.8912]], "relaxed_in": "r²SCAN", "starting_structure": "a calculated one from the Open Quantum Materials Database"}, "values": {"mean_charges_e": {"Sr": 1.43, "Rh": -0.81, "Au": -1.23, "Ga": 0.31}, "charges_of_unlike_sites_e": {"Ga1": 0.35, "Ga2": 0.26}, "mean_basin_volumes_Å3": {"Sr": 18.3, "Rh": 21.6, "Au": 28.3, "Ga": 16.4}}, "ground_state": {"method": "r²SCAN", "program": "our DFT code", "energy_above_hull_meV_per_atom": 15, "magnetic_order": "none"}, "run_times": {"this_property": ["Our DFT code, r²SCAN single point with Bader charges (10 atoms, 432 k-points): 20 s on 4 vCPUs (AMD EPYC)."]}}